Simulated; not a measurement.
{"formula": "Ti5Si3", "space_group": "P6_3/mcm", "property": "relaxed structure and ground state", "method": {"name": "rev-vdW-DF2", "program": "VASP 6.6.1", "in_general": "The crystal is relaxed with density functional theory in VASP, a plane-wave PAW code, using rev-vdW-DF2, a nonlocal van der Waals functional, with spin. DFT starts from a learned potential's guess (PET-MAD or PET-OMat) where that lies near the starting structure, and from the starting structure too where the guess goes far. A few collinear magnetic orders are tried wherever a moment survives, and the relaxation keeps the starting symmetry unless such an order lowers it. All this is at 0 K, for perfectly ordered crystals, without zero-point energy, spin–orbit coupling or a Hubbard U. VASP gives the energies, forces and stresses, and our own optimiser moves the atoms and the cell, with the stress corrected for the finite cutoff."}, "structure": {"cell": {"a": 7.443, "c": 5.099}, "sites": [["Ti", "4d", "1/3", "2/3", 0], ["Ti", "6g", 0.2495, 0, 0.25], ["Si", "6g", 0.6082, 0, 0.25]], "relaxed_in": "rev-vdW-DF2", "starting_structure": "a measured one from the Crystallography Open Database", "before_relaxation": {"space_group": "P6_3/mcm", "cell": {"a": 7.465, "c": 5.162}, "sites": [["Ti", "4d", "1/3", "2/3", 0], ["Ti", "6g", 0.23, 0, 0.25], ["Si", "6g", 0.6, 0, 0.25]]}}, "values": {"volume_Å3_per_atom": 15.29, "density_g_per_cm3": 4.39, "formation_energy_eV_per_atom": -0.765, "band_gap_eV": 0.0, "magnetic_order": "none"}, "measured": ["Measured at an unlisted temperature: a = 7.465 Å and c = 5.162 Å (Journal of Metals 3, 772, 1951; COD 1541130). The relaxed volume is 1.8% smaller. In the measured cell, the relaxed fractional coordinates put every atom within 0.15 Å of its measured place."], "notes_on_the_results": {"notes": ["Relaxed Ti₅Si₃: space group P6_3/mcm, 16 atoms in the primitive cell, 15.29 Å³ per atom, 4.39 g/cm³", "Neighbours: Ti1 has 8 Ti (2 at 2.55 and 6 at 3.12 Å) and 6 Si at 2.62 Å. Ti2 has 5 Si (2 at 2.56, 1 at 2.67 and 2 at 2.76 Å) and 10 Ti (4 at 3.12, 4 at 3.15 and 2 at 3.22 Å). Si has 9 Ti at 2.56 to 2.76 Å. The shortest Si–Si distance is 3.02 Å.", "Formation energy: −0.765 eV per atom, from ω-Ti (space group P6/mmm; rev-vdW-DF2 puts this form 11 meV per atom lower than hcp Ti) and Si (space group Fd-3m).", "Magnetism: no moments. No lower state came from starting with parallel spins.", "Band gap (rev-vdW-DF2): none, so it is a metal. The density of states at the Fermi level, averaged over about 0.1 eV, is 0.54 per eV per atom."]}, "run_times": {"this_calculation": ["VASP, rev-vdW-DF2 single point, 4 runs (16 atoms): from 58 s (150 k-points, light settings) to 3.0 min (216 k-points) on 32 vCPUs, summing to 7.3 min.", "The learned potential PET-OMat, finite-difference Hessian to precondition DFT's relaxation, 2 runs (16 atoms): 9 s each on 4 vCPUs (AMD EPYC).", "VASP, rev-vdW-DF2 relaxation, 2 runs (16 atoms): 4.7 min (96 k-points, 4 steps) and 6.5 min (216 k-points, 3 steps) on 32 vCPUs.", "VASP, rev-vdW-DF2 single point with band energies (16 atoms, 216 k-points, bands at 72 k-points): 3.3 min on 32 vCPUs (AMD EPYC).", "Together these used 12 vCPU-hours."]}}